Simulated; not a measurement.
{"material": "amorphous As₂₉Si₂₂Ge₁₉Se₃₀", "nominal_atomic_percent": {"As": 29.0, "Ge": 19.0, "Se": 30.0, "Si": 22.0}, "how_its_cells_were_made": "A learned potential (a NEP) cooled 6 melts of about 99 atoms (starting temperature 1200 K) at 0.7 K/ps, under 0.3 GPa, and another, PET-MAD, annealed them. VASP, in r²SCAN+rVV10 without spin, then relaxed each glass's atoms and volume at 0 K. The melts were cooled under a load, which was chosen to bring six trial glasses near their measured densities. So fast a quench leaves more disorder than a real glass has, and the composition may really crystallise or unmix.", "cell": "Number 3 of 6. One cell's values scatter about the glass's.", "atoms_in_the_cell": {"As": 30, "Ge": 19, "Se": 31, "Si": 22}, "structure": {"method": "A learned potential's quench, last relaxed in r²SCAN+rVV10 by our DFT code.", "cubic_cell_side_angstrom": 13.747, "positions_angstrom": {"As": [[3.44, 6.6, 13.11], [12.87, 9.23, 6.28], [4.47, 8.16, 3.11], [8.75, 13.58, 6.51], [11.97, 13.7, 2.23], [3.52, 10.77, 12.29], [9.79, 7.92, 5.54], [8.65, 11.26, 7.4], [4.29, 12.05, 1.46], [10.74, 7.59, 13.65], [5.75, 1.41, 8.23], [9.19, 10.29, 5.2], [6.87, 2.18, 4.51], [5.67, 1.76, 1.27], [3.25, 1.71, 4.75], [10.0, 4.31, 12.0], [1.53, 0.78, 3.29], [8.84, 6.7, 2.58], [11.72, 13.11, 4.64], [1.21, 10.81, 2.87], [11.94, 5.65, 0.86], [0.07, 4.26, 3.65], [10.9, 11.65, 8.41], [2.75, 7.99, 9.77], [3.98, 5.94, 6.21], [7.2, 0.46, 2.73], [11.86, 5.52, 4.63], [9.5, 2.89, 2.6], [3.32, 9.4, 6.02], [9.58, 7.88, 7.94]], "Ge": [[8.23, 12.29, 13.68], [11.58, 10.63, 4.77], [7.62, 3.35, 1.04], [2.12, 4.81, 7.26], [9.54, 9.03, 1.62], [12.8, 6.25, 9.26], [13.17, 10.2, 1.27], [11.7, 11.96, 0.01], [2.71, 13.37, 9.06], [13.28, 2.09, 2.61], [2.65, 8.89, 13.63], [9.42, 0.7, 12.97], [6.19, 9.22, 4.7], [4.98, 6.45, 1.32], [7.33, 5.78, 0.85], [10.59, 5.66, 8.27], [1.4, 3.23, 5.51], [1.19, 10.24, 7.36], [0.66, 6.13, 1.63]], "Se": [[0.49, 1.48, 10.55], [6.26, 3.08, 11.41], [11.75, 8.97, 2.9], [6.16, 3.74, 7.64], [7.71, 12.93, 10.22], [9.74, 2.28, 8.74], [0.96, 11.67, 10.01], [13.56, 1.74, 6.48], [0.81, 7.51, 3.79], [5.61, 9.59, 12.12], [3.04, 4.01, 9.33], [6.91, 10.51, 2.65], [3.97, 0.17, 11.28], [1.74, 12.33, 6.14], [1.01, 13.2, 13.52], [6.28, 8.02, 8.15], [12.75, 2.55, 0.31], [3.87, 4.74, 2.73], [0.4, 6.43, 7.31], [0.3, 8.39, 13.66], [9.92, 11.85, 1.74], [12.55, 8.51, 10.07], [4.32, 11.4, 8.7], [10.61, 4.28, 6.29], [5.18, 12.4, 5.5], [13.66, 5.27, 11.28], [11.12, 0.29, 11.3], [2.41, 3.19, 12.88], [7.65, 6.88, 4.7], [9.69, 10.75, 12.2], [8.25, 7.67, 11.07]], "Si": [[9.24, 4.29, 9.74], [6.37, 6.74, 10.07], [9.91, 12.27, 10.51], [2.87, 7.48, 4.74], [3.24, 9.92, 1.99], [10.77, 1.64, 1.02], [0.22, 13.64, 5.17], [11.49, 9.32, 8.2], [8.28, 2.79, 12.56], [8.02, 0.77, 8.59], [10.57, 5.02, 2.67], [8.93, 6.31, 12.79], [1.38, 3.57, 10.86], [4.0, 7.84, 7.7], [6.46, 0.48, 6.11], [2.86, 10.37, 10.06], [2.06, 12.75, 1.77], [4.6, 7.67, 11.3], [5.75, 12.38, 3.28], [2.12, 1.0, 12.14], [4.85, 2.75, 3.26], [6.92, 4.48, 9.69]]}}, "density": {"method": "The volume that VASP's r²SCAN+rVV10 gave after the learned potential's quench.", "known_error": "It was about 4% under the measured density in 32 chalcogenide glasses and films.", "g_per_cm3": 4.28}, "thermal_conductivity": {"method": "Calculated by the harmonic theory of Allen and Feldman, in r²SCAN+rVV10 without spin, by our plane-wave PAW DFT code. That relaxed the cell's atoms again at its volume, to 0.003 eV/Å, and found its force constants by perturbation theory, at 300 eV and Γ. They were interpolated to 4×4×4 wavevectors, with the long-ranged forces of the Born charges. A mode's diffusivity sums its couplings to the others by the heat flux, and we gave that sum's delta function a Gaussian's standard deviation of 0.52 meV, which is four spacings of the lower half of the modes. The modes have Bose–Einstein statistics, and the structure is frozen at every temperature. Anharmonicity, the long free paths of sound waves, any electrons' heat and a film's interfaces are left out.", "known_error": "It usually reads low, and it failed its check on changes. For about 35 chalcogenide glasses and films at room temperature, it gave a median of about 0.75 of the measured value, and 0.6 to 1.15 for eight in ten. Most bulk selenides read about 0.7, as did Ge₂Sb₂Te₅, the best-measured film, while one laboratory's films and two Te-rich glasses mostly read high. It followed the changes among bulk Ge–Ga–Se glasses, but among like tellurides it did worse than assuming none. Other temperatures are unchecked, and many such glasses soften or crystallise below 600 K.", "at_300_k_w_per_m_k": 0.226, "along_x_y_and_z_at_300_k_w_per_m_k": [0.19, 0.25, 0.237], "by_temperature_w_per_m_k": {"100 K": 0.195, "150 K": 0.212, "200 K": 0.219, "250 K": 0.223, "300 K": 0.226, "400 K": 0.228, "500 K": 0.229, "600 K": 0.23}}, "dielectric_response": {"method": "Perturbation theory in r²SCAN+rVV10 by our DFT code, on one shifted k-point, with the ions' part from the harmonic modes at Γ. One soft mode can dominate that part in a cell.", "known_error": "These weren't checked against measurements, and defect levels in a quenched cell's gap can inflate them. In 99 chalcogenide cells the electronic constant was a median 6% above that of a method in VASP, and the static one 9%. In this cell, the program warned that the k-points may be too few for this response.", "electronic_dielectric_constant": 10.9, "static_dielectric_constant": 16.7, "mean_born_charges_e": {"As": -0.52, "Ge": 1.62, "Se": -1.76, "Si": 1.79}}, "run_times": ["r²SCAN+rVV10 relaxation, perturbation theory with a field and Allen–Feldman sums in our DFT code (102 atoms): 850 s on 16 vCPUs (AMD EPYC)."]}